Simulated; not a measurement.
{"formula": "Ac2CdCl8", "space_group": "C2/m", "property": "relaxed structure and formation energy", "method": {"name": "r²SCAN+rVV10", "program": "dft", "known_error": "On layered crystals in our tests, it missed measured formation enthalpies by 0.08 eV per atom and volumes by 1.9% on average."}, "notes": ["The values with spin–orbit coupling rest on a further run, with no atom moved. All the others leave it out.", "The hull is built from a list of measured and predicted phases of these elements, in the same method. Most of those were relaxed by a learned potential and then loosely by DFT, which in a few left the potential's cell as it was.", "A label such as Cl1 counts that element's sites, in the structure's order.", "The formation energy is relative to hcp Cd, fcc Ac and Cl₂ molecules.", "Our list of phases has no other structure of this formula, so none was compared.", "Actinium has no stable isotope, so this crystal is radioactive.", "The gap of a halide in r²SCAN+rVV10 is typically 25 to 35% too narrow, by our tests."], "structure": {"cell": {"a": 19.842, "b": 4.244, "c": 7.293, "beta": 91.07}, "sites": [["Cd", "2a", 0, 0, 0], ["Ac", "4i", 0.3428, 0, 0.6811], ["Cl", "4i", 0.101, 0, 0.5292], ["Cl", "4i", 0.1322, 0, 0.0236], ["Cl", "4i", 0.2661, 0, 0.3092], ["Cl", "4i", 0.4915, 0, 0.7726]], "relaxed_in": "r²SCAN+rVV10", "before_relaxation": {"source": "a calculated one from the Alexandria database", "space_group": "C2/m", "cell": {"a": 21.143, "b": 4.249, "c": 8.069, "beta": 97.9}, "sites": [["Cd", "2a", 0, 0, 0], ["Ac", "4i", 0.3453, 0, 0.6696], ["Cl", "4i", 0.1064, 0, 0.5164], ["Cl", "4i", 0.1264, 0, 0.0544], ["Cl", "4i", 0.2578, 0, 0.3294], ["Cl", "4i", 0.489, 0, 0.7852]]}}, "values": {"formation_energy_eV_per_atom": -2.466, "energy_above_hull_meV_per_atom": 78, "cohesive_energy_eV_per_atom": 4.24, "band_gap_eV": 4.26, "gap_is_direct": false, "least_direct_gap_eV": 4.33, "density_g_per_cm3": 4.6, "volume_Å3_per_atom": 27.91, "magnetic_order": "none", "formation_energy_with_spin_orbit_eV_per_atom": -2.461, "band_gap_with_spin_orbit_eV": 4.26, "least_direct_gap_with_spin_orbit_eV": 4.32, "dimensions_of_bonding": 2, "is_polar": false, "nearest_neighbours_Å": {"Cd–Cl": 2.62, "Ac–Cl": 2.86}, "neighbours": {"Cd": "6 Cl (2 at 2.62 and 4 at 2.70 Å) [CdCl₆ octahedron, angles 76 to 104°]", "Ac": "8 Cl at 2.86 to 3.09 Å", "Cl1": "2 Ac at 2.86 Å (96° apart)", "Cl2": "1 Cd at 2.62 Å and 2 Ac at 3.06 Å", "Cl3": "3 Ac (2 at 3.03 and 1 at 3.09 Å)", "Cl4": "2 Cd at 2.70 Å (104° apart) and 1 Ac at 3.01 Å"}, "lowest_mixture_of_other_formulas": [{"formula": "AcCl3", "space_group": "P6_3/m", "share_of_atoms": 0.727, "formation_energy_eV_per_atom": -2.962, "structure_is_from": "the Materials Project"}, {"formula": "CdCl2", "space_group": "R-3m", "share_of_atoms": 0.273, "formation_energy_eV_per_atom": -1.429, "structure_is_from": "the Materials Project"}], "energy_above_that_mixture_meV_per_atom": 78}, "notes_on_the_results": {"notes": ["DFT reaches this structure both by itself and after a learned potential has taken the relaxation's first steps. No distortion of lower symmetry was looked for, except any that an order of spins or orbitals brings, so the crystal may be unstable against one.", "Through its 6 Cl, Cd shares edges with 2 Cd and 4 Ac. Through its 8 Cl, Ac shares faces with 2 Ac, and edges with 2 Cd and 2 Ac.", "The strongest bonds, judged by their lengths, form layers, and the shortest contact between those is Cl–Cl at 3.54 Å.", "No moments survive from a start with parallel spins.", "The band gap is indirect, from a point near k = (0, 0.22, 0) to Γ. The least direct gap lies at Γ. Here k is in the reciprocal axes of the conventional cell."]}, "run_times": {"relaxation_and_ground_state": ["The learned potential PET-MAD, first guess at the structure, which DFT may not use (11 atoms): 7 s on 4 vCPUs (AMD EPYC).", "r²SCAN+rVV10 single point, 3 runs (11 atoms): from 29 s (25 k-points) to 72 s (36 k-points, spin-polarised) on 4 vCPUs (Intel Xeon), summing to 2.7 min.", "r²SCAN+rVV10 relaxation, 4 runs (11 atoms): from 23 s (120 k-points, 2 steps) to 1.9 min (36 k-points, 17 steps) on 16 vCPUs (Intel Xeon), summing to 3.7 min.", "r²SCAN+rVV10 single point with band energies (11 atoms, 36 k-points, bands at 85 k-points): 19 s on 16 vCPUs (Intel Xeon).", "r²SCAN+rVV10 single point with band energies (11 atoms, 36 k-points, bands at 13 k-points): 28 s on 4 vCPUs (Intel Xeon).", "r²SCAN+rVV10+SOC single point with band energies (11 atoms, 25 k-points, bands at 12 k-points): 36 s on 16 vCPUs (Intel Xeon).", "Together these used 87 vCPU-minutes."]}}